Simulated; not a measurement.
{"step": "Ir(cyclo[C(CH2)CHCHCHCH])(chd)* → Ir(chd)* + cyclo[C(CH2)CHCHCHCH]*", "abbreviations": {"chd": "1,3-cyclohexadiene, C6H8"}, "face": "Ir(111)", "about": "Part of a network of reactions for the thermal atomic layer deposition of Ir on itself. The slab was cut from the crystal at rev-vdW-DF2's lattice (a = 3.859 Å), and is 11.1 Å thick, with its lowest 67% of atoms held. In rev-vdW-DF2's tests of this slab with Cl, CO and an adatom, a finer k-mesh than the energies' moved an energy of adsorption by up to 0.02 eV (1.0%), a wider cell (where the site was the same) by 0.05 eV (2.3%), and more held layers by 0.06 eV (2.9%), where the percentages are of those energies' mean size.", "method": "Plane-wave PAW DFT in our DFT code. rev-vdW-DF2 made the structures and vibrations, from starts that learned potentials proposed, and r²SCAN+rVV10, optB88-vdW and RPBE are single points on those structures. optB88-vdW is close kin to rev-vdW-DF2, so their agreement shows little, and RPBE has no dispersion, so it binds large fragments too weakly. A star marks what is adsorbed. Each fragment is alone in its cell on a clean face, where a film that grows is crowded and rough. Energies are electronic, with no zero-point energy unless they say so. The slab is Ir150, with its lowest 100 atoms held, in a cell of 1.61 nm² by 30 Å, with a dipole correction. Its k-mesh is 2×2 shifted for structures and 3×3 shifted for energies, which are extrapolated from a Gaussian smearing of 0.2 eV. Each energy had a search for lower electronic states. rev-vdW-DF2's also tested for a magnet, and the other methods have spin only where it found one. Wavenumbers are with the slab held still, so by the reduced mass the stretch of a bond to one of its atoms is too low, by up to about half where that atom is much the lighter. Reactants and products are each at their lowest found, and apart, from runs that aren't among those timed here. Atoms count as bonded within 1.22 times the sum of their covalent radii plus 0.1 Å, and hollows of different stacking aren't told apart.", "search": "The learned potential PET-MAD began 32 scans, and refined the lowest, which it also tried at 24 other places. Another learned potential climbed from 32 copies of the lowest tops. DFT tried 4 of the lowest paths, and a lower one may exist. Moves between sites and conformers are taken to be faster than the step. One calculator jumped between all these structures, which is the likely cause of any warning on its trajectory's energy.", "known_errors": ["Against 15 barriers of small molecules on Ru, Rh, Ir and NiAl, derived from measurements (three are those of functionals that match molecular beams, one of them RPBE), the mean absolute error was 0.41 eV (46% of the mean size) in rev-vdW-DF2, 0.50 (55%) in r²SCAN+rVV10, 0.35 (39%) in optB88-vdW and 0.16 (18%) in RPBE. On average rev-vdW-DF2 put the 7 from the gas 0.56 eV (77%) too low, the 5 splittings on the surface 0.29 eV (31%) too low and the 3 recombinations 0.28 eV (22%) too high. In rev-vdW-DF2, 29 differences between them of over 0.2 eV (0.87 on average) were 58% off, and 86% had the right sign. So rev-vdW-DF2 missed our pass mark (0.2 eV and 25%, with differences under 50% off and 85% right in sign). RPBE met it. Trends between faces are barely tested. No measured case had a halogen, a precursor or a large ligand, or was on Mo or a silicide.", "In all 26 whole reactions that were checked against tabulated enthalpies (of metal halides, carbonyls and RuO₄), all four methods put the way from the gaseous precursor to the film too far uphill, by a mean 1.6 to 1.9 eV a molecule (47% to 57% of the mean size). Their spread doesn't show this error, and how it's shared among the steps is unknown.", "A random 162 steps were searched again on PET-MAD alone, about three times as hard and from another seed. In rev-vdW-DF2 its top was over 0.1 eV lower (about 14% of a typical barrier) in 24, and that much higher in 11. Only 10 of the lower ones were converged saddles that lead to the products, and those were at most 0.5 eV lower.", "As a test of the program alone, VASP made r²SCAN+rVV10 single points on the same structures for 1099 steps of smaller fragments without spin. Its barriers differed from our DFT code's by a mean 0.004 eV (0.6% of their mean size), and by at most 0.03."], "outcome": "The top is a saddle that was converged on DFT's forces, with a negative curvature along its mode. DFT relaxations from its two sides gave the structures before and after it. Those could stop at 0.05 eV/Å, so either may be a shelf and no true minimum.", "top_above_the_reactants_eV": {"rev-vdW-DF2": 0.34, "r²SCAN+rVV10": 0.35, "optB88-vdW": 0.33, "RPBE": 0.28, "range": "0.07 eV, 22% of their mean size (0.02 eV without RPBE)"}, "reaction_energy_eV": {"rev-vdW-DF2": -0.61, "r²SCAN+rVV10": -0.7, "optB88-vdW": -0.62, "RPBE": -0.86, "range": "0.25 eV, 36% of their mean size (0.09 eV without RPBE)", "signs": "agree"}, "rates": {"about": "By transition-state theory, at kT/h over the highest in free energy of the top and the two sides, with no tunnelling, diffusion or count of equivalent paths. Where two fragments meet, a constant is per site, and is to be multiplied by both coverages. The adsorbate's atoms vibrate harmonically on a rigid slab, with imaginary modes and those under 50 cm⁻¹ raised to that, which understates the entropy of what is loosely bound.", "°C": [200, 300, 400], "forward": {"rev-vdW-DF2_zero_point_change_to_the_top_eV": -0.06, "rev-vdW-DF2_prefactor_over_the_top_at_300_°C_per_s": "1.4e+13", "log10_rate_constant_per_s": {"rev-vdW-DF2": [10.1, 10.7, 11.1], "r²SCAN+rVV10": [9.9, 10.5, 11.0], "optB88-vdW": [10.2, 10.7, 11.2], "RPBE": [10.8, 11.2, 11.6], "range": [0.9, 0.7, 0.6], "range_without_RPBE": [0.3, 0.2, 0.2]}}, "backward": {"rev-vdW-DF2_zero_point_change_to_the_top_eV": -0.04, "rev-vdW-DF2_prefactor_over_the_top_at_300_°C_per_s": "1.2e+12", "log10_rate_constant_per_s": {"rev-vdW-DF2": [2.4, 4.1, 5.3], "r²SCAN+rVV10": [1.4, 3.3, 4.6], "optB88-vdW": [2.5, 4.2, 5.4], "RPBE": [0.4, 2.5, 3.9], "range": [2.1, 1.7, 1.5], "range_without_RPBE": [1.1, 0.9, 0.8]}}}, "in_rev-vdW-DF2": {"apart": {"Ir(cyclo[C(CH2)CHCHCHCH])(chd)*": "Ir to 3 Ir; C to 1 Ir (×4)", "Ir(chd)*": "Ir to 3 Ir", "cyclo[C(CH2)CHCHCHCH]*": "C to 1 Ir (×5)"}, "along_the_path": {"before": {"eV_against_the_top_on_the_structures_mesh": -0.18, "parting_Ir1–C8_Å": 2.24, "bonded": "Ir to 3 Ir; C to 1 Ir (×5)"}, "top": {"eV_against_the_top_on_the_structures_mesh": 0.0, "parting_Ir1–C8_Å": 2.64, "bonded": "Ir to 3 Ir; C to 1 Ir (×5)"}, "after": {"eV_against_the_top_on_the_structures_mesh": -0.63, "parting_Ir1–C8_Å": 3.39, "bonded": "Ir to 3 Ir; C to 1 Ir (×5)"}}, "at_the_top": {"bonds_to_the_slab_Å": {"Ir1–Ir(s)": [2.5, 2.67, 2.77], "C2–Ir(s)": [2.15], "C5–Ir(s)": [2.39], "C6–Ir(s)": [2.18], "C10–Ir(s)": [2.16], "C12–Ir(s)": [2.14]}, "own_bonds_Å": {"C2–C5": 1.46, "C5–C6": 1.45, "C6–C8": 1.47, "C8–C10": 1.48, "C5–C12": 1.48, "C10–C12": 1.52, "Ir1–C14": 2.13, "Ir1–C16": 2.16, "C14–C16": 1.44, "Ir1–C18": 2.19, "C16–C18": 1.44, "C18–C20": 1.51, "C20–C23": 1.54, "Ir1–C26": 2.2, "C14–C26": 1.44, "C23–C26": 1.52}, "bader_charge_e": 0.07, "bader_charges_e": {"Ir1": 0.28, "C2": -0.09, "C5": -0.06, "C6": -0.08, "C8": -0.09, "C10": -0.09, "C12": -0.09, "C14": -0.08, "C16": -0.09, "C18": -0.07, "C20": 0.05, "C23": 0.05, "C26": -0.09}, "work_function_eV": {"clean": 5.75, "with_it": 4.32}, "d_band_centre_of_the_bonded_atoms_when_clean_eV": -2.13, "largest_move_of_a_slab_atom_Å": 0.1, "wavenumbers_cm-1": "185i 38 63 65 79 109 128 150 162 189 247 254 335 341 348 361 384 421 433 495 518 550 596 597 631 644 736 764 779 811 829 840 852 860 870 887 898 903 925 932 954 981 990 993 995 1002 1004 1049 1098 1122 1126 1153 1188 1213 1236 1239 1246 1283 1296 1313 1351 1380 1397 1413 1416 1443 1454 2918 2929 2949 2966 2974 2999 3034 3044 3045 3047 3062 3070 3083 3083", "structure_Å": "Ir1 0.00 0.00 2.13; C2 -2.70 -5.66 2.20; H3 -3.66 -5.95 2.66; H4 -1.85 -6.20 2.63; C5 -2.52 -4.21 2.13; C6 -1.28 -3.46 2.23; H7 -0.37 -3.91 2.62; C8 -1.61 -2.05 2.50; H9 -1.24 -1.62 3.43; C10 -3.04 -1.87 2.15; H11 -3.60 -1.10 2.69; C12 -3.66 -3.25 2.07; H13 -4.52 -3.46 2.71; C14 1.34 0.86 3.55; H15 2.36 1.09 3.22; C16 0.26 1.78 3.34; H17 0.42 2.73 2.83; C18 -1.03 1.23 3.61; H19 -1.89 1.79 3.22; C20 -1.28 0.45 4.88; H21 -2.21 -0.14 4.77; H22 -1.47 1.15 5.71; C23 -0.08 -0.47 5.20; H24 -0.41 -1.51 5.35; H25 0.41 -0.17 6.14; C26 0.94 -0.42 4.08; H27 1.70 -1.21 4.06; Ir(s) -0.12 -1.36 0.04; Ir(s) -1.49 1.05 0.05; Ir(s) 1.25 1.05 0.03; Ir(s) -2.84 -6.09 0.10; Ir(s) -1.42 -3.72 0.07; Ir(s) -2.89 -1.31 0.07; Ir(s) -4.26 -3.66 0.06"}}, "notes": ["Whatever has over nine atoms other than H is in a wider cell than the rest. Each energy is taken against its own cell's clean slab."], "doubts": ["Some of these results are doubtful; see the notes after them."], "notes_on_the_results": {"doubts": ["Ir(cyclo[C(CH2)CHCHCHCH])(chd)* has a ring that lies on the slab, and holds its Ir by only one carbon, so it's well on the way to splitting."]}, "run_times": ["a search for a fragment's poses with the learned potential PET-MAD (177 atoms): 836 s on 16 vCPUs (AMD EPYC).", "a search for a step's saddles with the learned potential PET-MAD (177 atoms): 1,981 s on 16 vCPUs (AMD EPYC).", "rev-vdW-DF2 search for a saddle and its ends in our DFT code, with the learned potential PET-MAD choosing the steps, 2 runs (177 atoms): 2,462 to 2,902 s each on 16 vCPUs (AMD EPYC).", "rev-vdW-DF2 relaxation of a slab in our DFT code (150 atoms): 177 s on 16 vCPUs (AMD EPYC).", "a run of our DFT code that needed more memory, 2 runs (150 to 177 atoms): 260 to 354 s each on 16 vCPUs (AMD EPYC).", "rev-vdW-DF2 single point on a slab in our DFT code, with a search for lower electronic states, 2 runs (150 to 177 atoms): 826 to 962 s each on 32 vCPUs (AMD EPYC).", "r²SCAN+rVV10 single point on a slab in our DFT code, with a search for lower electronic states, 2 runs (150 to 177 atoms): 475 to 898 s each on 16 vCPUs (AMD EPYC).", "optB88-vdW single point on a slab in our DFT code, with a search for lower electronic states, 2 runs (150 to 177 atoms): 189 to 330 s each on 16 vCPUs (AMD EPYC).", "RPBE single point on a slab in our DFT code, with a search for lower electronic states, 2 runs (150 to 177 atoms): 123 to 244 s each on 16 vCPUs (AMD EPYC).", "rev-vdW-DF2 single point on a slab in our DFT code, with a search for lower electronic states (150 atoms): 111 s on 16 vCPUs (AMD EPYC).", "searches for saddles and their ends with a learned potential, and not DFT (177 atoms): 41 s on one shared H100.", "rev-vdW-DF2 force constants of an adsorbate by finite differences in our DFT code, 5 runs (177 atoms): 2,170 to 3,023 s each on 16 vCPUs (AMD EPYC)."]}